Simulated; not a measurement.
{"formula": "C6H10FNO4", "space_group": "P-1", "property": "relaxed structure and formation energy", "method": {"name": "r²SCAN+rVV10", "program": "dft", "known_error": "On molecular and organic crystals with hydrogen in our tests, none with a Hubbard U, it put 14 formation energies 0.1 eV per atom below their measured enthalpies, and made volumes 5% too small, on average. Its competing phases and elements may have used any of our builds. Put on one zero, their energies agreed within 0.13 meV per atom in nine of ten, but about one magnetic run in fifty ended in another state."}, "notes": ["The hull is built from a list of measured and predicted phases of these elements, in the same method. Most of those were relaxed by a learned potential and then loosely by DFT, which in a few left the potential's cell as it was.", "The formation energy leaves out zero-point energy, which matters with so much hydrogen, and in our tests those of compounds rich in N–H bonds lay 0.06 to 0.19 eV per atom below their measured enthalpies.", "The cohesive energy is relative to free atoms, and not to free molecules.", "An organic compound can lie far above the hull and still keep, since its bonds change only over high barriers.", "The groups are judged by their atoms' distances, and leave out bonds to metals.", "A label such as C1 counts that element's sites, in the structure's order.", "The formation energy is relative to graphite, H₂ molecules, O₂ molecules, N₂ molecules and F₂ molecules.", "Our list of phases has no other structure of this formula, so none was compared.", "In a crystal of molecules, the gap in r²SCAN+rVV10 was typically 35 to 45% narrower than by G₀W₀ in our tests."], "values": {"formation_energy_eV_per_atom": -0.594, "energy_above_hull_meV_per_atom": 204, "cohesive_energy_eV_per_atom": 4.53, "band_gap_eV": 5.01, "gap_is_direct": false, "least_direct_gap_eV": 5.03, "density_g_per_cm3": 1.58, "volume_Å3_per_atom": 8.57, "magnetic_order": "none", "covalent_groups_of_non_metals_per_formula_unit": {"C6H8FNO3": 1, "H2O": 1}, "dimensions_of_bonding": 0, "is_polar": false, "nearest_neighbours_Å": {"H–O": 0.98, "H–N": 1.03, "C–H": 1.09, "C–O": 1.21, "C–F": 1.38}, "neighbours": {"C1": "2 H at 1.09 Å (109° apart), 1 N at 1.46 Å and 1 C at 1.53 Å (N–C–C 104°)", "C2": "3 H at 1.09 Å and 1 O at 1.45 Å", "C3": "1 O at 1.24 Å, 1 N at 1.32 Å (O–C–N 128°) and 1 C at 1.53 Å", "C4": "2 H at 1.09 Å (109° apart) and 2 C at 1.52 and 1.53 Å (C–C–C 104°)", "C5": "1 F at 1.38 Å and 3 C (2 at 1.52 and 1 at 1.53 Å)", "C6": "2 O at 1.21 and 1.33 Å (126° apart) and 1 C at 1.52 Å", "H1": "1 N at 1.03 Å, facing 1 O at 1.76 Å (N–H···O 169°)", "H2, H3, H4, H6, H7, H8 and H10": "1 C at 1.09 Å", "H5 and H9": "1 O at 0.98 Å, facing 1 O at 1.80 to 1.85 Å (O–H···O 163 to 170°)", "O1": "2 C at 1.33 and 1.45 Å (115° apart)", "O2": "2 H at 0.98 Å (104° apart)", "O3 and O4": "1 C at 1.21 to 1.24 Å", "N": "1 H at 1.03 Å and 2 C at 1.32 and 1.46 Å (C–N–C 114°)", "F": "1 C at 1.38 Å"}, "lowest_mixture_of_other_formulas": [{"formula": "H2O", "space_group": "R-3", "share_of_atoms": 0.341, "formation_energy_eV_per_atom": -1.067, "structure_is_from": "the Materials Project"}, {"formula": "C", "share_of_atoms": 0.25}, {"formula": "NH4HCO3", "space_group": "Pccn", "share_of_atoms": 0.227, "formation_energy_eV_per_atom": -0.965, "structure_is_from": "the Materials Project"}, {"formula": "NH4HF2", "space_group": "Pmna", "share_of_atoms": 0.182, "formation_energy_eV_per_atom": -1.183, "structure_is_from": "the Materials Project"}], "energy_above_that_mixture_meV_per_atom": 204}, "measured": ["Measured at 120 K: a = 6.565 Å, b = 6.676 Å, c = 9.621 Å, α = 98.16°, β = 100.93° and γ = 101.05° (Willis et al., Green Chem., 2016; COD 7222921). The relaxed volume is 5.6% smaller. In the measured cell, the relaxed fractional coordinates put every atom but H within 0.12 Å of its measured place, and every H within 0.26 Å. A measured place of H is often rough, above all where it was found with X-rays, which hardly see H and put it too near the atom that it is bonded to.", "Measured: volume 9.07 Å³/atom (120 K, diffraction)."], "structure": {"cell": {"a": 6.412, "b": 6.501, "c": 9.544, "alpha": 99.09, "beta": 100.34, "gamma": 100.61}, "sites": [["C", "2i", 0.069, 0.0469, 0.2753], ["C", "2i", 0.19, 0.6254, 0.8877], ["C", "2i", 0.2685, 0.7945, 0.334], ["C", "2i", 0.3012, 0.1334, 0.2598], ["C", "2i", 0.4072, 0.9421, 0.259], ["C", "2i", 0.4101, 0.8247, 0.1083], ["H", "2i", 0.0382, 0.2273, 0.6253], ["H", "2i", 0.0113, 0.1628, 0.3454], ["H", "2i", 0.0462, 0.0031, 0.8293], ["H", "2i", 0.0171, 0.5788, 0.8404], ["H", "2i", 0.2456, 0.5003, 0.5146], ["H", "2i", 0.2737, 0.7256, 0.825], ["H", "2i", 0.2596, 0.4858, 0.8948], ["H", "2i", 0.3079, 0.2052, 0.1647], ["H", "2i", 0.3903, 0.3894, 0.611], ["H", "2i", 0.3898, 0.2509, 0.3566], ["O", "2i", 0.2083, 0.7453, 0.0328], ["O", "2i", 0.2452, 0.419, 0.5922], ["O", "2i", 0.325, 0.6382, 0.3761], ["O", "2i", 0.4266, 0.1928, 0.9343], ["N", "2i", 0.0877, 0.8616, 0.3412], ["F", "2i", 0.3806, 0.0036, 0.6616]], "relaxed_in": "r²SCAN+rVV10", "before_relaxation": {"source": "a measured one from the Crystallography Open Database", "space_group": "P-1", "cell": {"a": 6.565, "b": 6.676, "c": 9.621, "alpha": 98.16, "beta": 100.93, "gamma": 101.05}, "sites": [["C", "2i", 0.0674, 0.0297, 0.2701], ["C", "2i", 0.1916, 0.6236, 0.8901], ["C", "2i", 0.2719, 0.7906, 0.3312], ["C", "2i", 0.2919, 0.1183, 0.2513], ["C", "2i", 0.4019, 0.9373, 0.2545], ["C", "2i", 0.4075, 0.8222, 0.1073], ["H", "2i", 0.007, 0.219, 0.632], ["H", "2i", 0.013, 0.131, 0.331], ["H", "2i", 0.038, 0.01, 0.824], ["H", "2i", 0.04, 0.579, 0.854], ["H", "2i", 0.239, 0.481, 0.52], ["H", "2i", 0.25, 0.707, 0.832], ["H", "2i", 0.256, 0.506, 0.9], ["H", "2i", 0.293, 0.17, 0.165], ["H", "2i", 0.362, 0.382, 0.602], ["H", "2i", 0.372, 0.224, 0.333], ["O", "2i", 0.2098, 0.7432, 0.0321], ["O", "2i", 0.2397, 0.4118, 0.586], ["O", "2i", 0.3318, 0.6414, 0.3748], ["O", "2i", 0.4328, 0.194, 0.9322], ["N", "2i", 0.0931, 0.8504, 0.3376], ["F", "2i", 0.3898, 0.0022, 0.6661]]}}, "notes_on_the_results": {"notes": ["DFT reaches this structure both by itself and after a learned potential has taken the relaxation's first steps. No distortion of lower symmetry was looked for, except any that an order of spins or orbitals brings, so the crystal may be unstable against one.", "Its volume ends 6% smaller than in the measured structure from which it began. The calculation leaves out thermal and zero-point expansion.", "The strongest bonds, judged by their lengths, form separate C₆H₈O₃NF and H₂O groups, and the shortest contact between those is H–O at 1.76 Å. Between atoms other than H it is O–O at 2.75 Å.", "The relaxed crystal is itself among the listed phases, and the Materials Project or the COD lists a sample in its space group.", "No moments survive from a start with parallel spins.", "The band gap is indirect, from a point near k = (0.04, −0.38, 0.21) to the zone-boundary point k = (0, 0, 0.5). The least direct gap lies at the zone-boundary point k = (0, 0, 0.5). Here k is in the reciprocal axes of the conventional cell."]}, "run_times": {"relaxation_and_ground_state": ["The learned potential PET-MAD, first guess at the structure, which DFT may not use (44 atoms): 20 s on 4 vCPUs (Intel Xeon).", "r²SCAN+rVV10 single point, 2 runs (44 atoms, spin-polarised): 9 s (24 k-points) and 11 s (30 k-points) on 16 vCPUs (AMD EPYC).", "r²SCAN+rVV10 relaxation, 4 runs (44 atoms): from 16 s (18 k-points, 9 steps) to 36 s (24 k-points, 15 steps) on 16 vCPUs (AMD EPYC), summing to 89 s.", "r²SCAN+rVV10 single point with band energies, 2 runs (44 atoms, 30 k-points): 10 s (bands at 114 k-points) and 12 s (bands at 30 k-points) on 16 vCPUs (AMD EPYC).", "Together these used 36 vCPU-minutes."]}}